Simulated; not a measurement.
{"step": "CH2OH* → CH2* + OH*", "face": "Ir(100)", "about": "Part of a network of reactions for the thermal atomic layer deposition of Ir on itself. The slab was cut from the crystal at rev-vdW-DF2's lattice (a = 3.859 Å), and is 7.7 Å thick, with its lowest 60% of atoms held. In rev-vdW-DF2 its surface energy is 22% above that of the lowest face that was tried, (111). In rev-vdW-DF2's tests of this slab with Cl, CO and an adatom, a finer k-mesh than the energies' moved an energy of adsorption by up to 0.009 eV (0.5%), a wider cell (where the site was the same) by 0.02 eV (0.9%), and more held layers by 0.06 eV (3.3%), where the percentages are of those energies' mean size. This face is as it was cut. A real clean Ir(100) takes on a denser, nearly hexagonal top layer, which many adsorbates undo, and which wasn't calculated.", "method": "Plane-wave PAW DFT in our DFT code. rev-vdW-DF2 made the structures and vibrations, from starts that learned potentials proposed, and r²SCAN+rVV10, optB88-vdW and RPBE are single points on those structures. optB88-vdW is close kin to rev-vdW-DF2, so their agreement shows little, and RPBE has no dispersion, so it binds large fragments too weakly. A star marks what is adsorbed. Each fragment is alone in its cell on a clean face, where a film that grows is crowded and rough. Energies are electronic, with no zero-point energy unless they say so. The slab is Ir80, with its lowest 48 atoms held, in a cell of 1.19 nm² by 22.5 Å, with a dipole correction. Its k-mesh is 2×2 shifted for structures and 3×3 shifted for energies, which are extrapolated from a Gaussian smearing of 0.2 eV. Each energy had a search for lower electronic states. rev-vdW-DF2's also tested for a magnet, and the other methods have spin only where it found one. Wavenumbers are with the slab held still, so by the reduced mass the stretch of a bond to one of its atoms is too low, by up to about half where that atom is much the lighter. Reactants and products are each at their lowest found, and apart, from runs that aren't among those timed here. Atoms count as bonded within 1.22 times the sum of their covalent radii plus 0.1 Å, and hollows of different stacking aren't told apart.", "search": "The learned potential PET-MAD began 18 scans and 40 guesses with the bonds half made, and refined the lowest, which it also tried at 24 other places. Another learned potential climbed from 32 copies of the lowest tops. DFT tried 3 of the lowest paths, and a lower one may exist. Moves between sites and conformers are taken to be faster than the step. One calculator jumped between all these structures, which is the likely cause of any warning on its trajectory's energy.", "known_errors": ["Against 15 barriers of small molecules on Ru, Rh, Ir and NiAl, derived from measurements (three are those of functionals that match molecular beams, one of them RPBE), the mean absolute error was 0.41 eV (46% of the mean size) in rev-vdW-DF2, 0.50 (55%) in r²SCAN+rVV10, 0.35 (39%) in optB88-vdW and 0.16 (18%) in RPBE. On average rev-vdW-DF2 put the 7 from the gas 0.56 eV (77%) too low, the 5 splittings on the surface 0.29 eV (31%) too low and the 3 recombinations 0.28 eV (22%) too high. In rev-vdW-DF2, 29 differences between them of over 0.2 eV (0.87 on average) were 58% off, and 86% had the right sign. So rev-vdW-DF2 missed our pass mark (0.2 eV and 25%, with differences under 50% off and 85% right in sign). RPBE met it. Trends between faces are barely tested. No measured case had a halogen, a precursor or a large ligand, or was on Mo or a silicide.", "A random 162 steps were searched again on PET-MAD alone, about three times as hard and from another seed. In rev-vdW-DF2 its top was over 0.1 eV lower (about 14% of a typical barrier) in 24, and that much higher in 11. Only 10 of the lower ones were converged saddles that lead to the products, and those were at most 0.5 eV lower.", "As a test of the program alone, VASP made r²SCAN+rVV10 single points on the same structures for 1099 steps of smaller fragments without spin. Its barriers differed from our DFT code's by a mean 0.004 eV (0.6% of their mean size), and by at most 0.03."], "outcome": "The top is a saddle that was converged on DFT's forces, with a negative curvature along its mode. DFT relaxations from its two sides gave the structures before and after it. Those could stop at 0.05 eV/Å, so either may be a shelf and no true minimum.", "top_above_the_reactants_eV": {"rev-vdW-DF2": 0.64, "r²SCAN+rVV10": 0.6, "optB88-vdW": 0.61, "RPBE": 0.75, "range": "0.15 eV, 23% of their mean size (0.04 eV without RPBE)"}, "reaction_energy_eV": {"rev-vdW-DF2": -0.6, "r²SCAN+rVV10": -0.72, "optB88-vdW": -0.6, "RPBE": -0.53, "range": "0.19 eV, 31% of their mean size (0.12 eV without RPBE)", "signs": "agree"}, "rates": {"about": "By transition-state theory, at kT/h over the highest in free energy of the top and the two sides, with no tunnelling, diffusion or count of equivalent paths. Where two fragments meet, a constant is per site, and is to be multiplied by both coverages. The adsorbate's atoms vibrate harmonically on a rigid slab, with imaginary modes and those under 50 cm⁻¹ raised to that, which understates the entropy of what is loosely bound.", "°C": [200, 300, 400], "forward": {"rev-vdW-DF2_zero_point_change_to_the_top_eV": -0.08, "rev-vdW-DF2_prefactor_over_the_top_at_300_°C_per_s": "4.4e+12", "log10_rate_constant_per_s": {"rev-vdW-DF2": [6.6, 7.7, 8.5], "r²SCAN+rVV10": [7.0, 8.0, 8.8], "optB88-vdW": [6.9, 7.9, 8.7], "RPBE": [5.4, 6.7, 7.7], "range": [1.6, 1.3, 1.1], "range_without_RPBE": [0.4, 0.3, 0.3]}}, "backward": {"rev-vdW-DF2_zero_point_change_to_the_top_eV": -0.01, "rev-vdW-DF2_prefactor_over_the_top_at_300_°C_per_s": "7.1e+12", "log10_rate_constant_per_s": {"rev-vdW-DF2": [-0.3, 2.0, 3.6], "r²SCAN+rVV10": [-1.2, 1.3, 3.0], "optB88-vdW": [0.0, 2.3, 3.8], "RPBE": [-0.7, 1.7, 3.3], "range": [1.2, 1.0, 0.8], "range_without_RPBE": [1.2, 1.0, 0.8]}}}, "in_rev-vdW-DF2": {"apart": {"CH2OH*": "C to 1 Ir; O to 1 Ir", "CH2*": "C to 2 Ir", "OH*": "O to 2 Ir"}, "along_the_path": {"before": {"eV_against_the_top_on_the_structures_mesh": -0.66, "parting_C1–O4_Å": 1.47, "bonded": "C to 1 Ir; O to 1 Ir"}, "top": {"eV_against_the_top_on_the_structures_mesh": 0.0, "parting_C1–O4_Å": 1.9, "bonded": "C to 1 Ir; O to 2 Ir"}, "after": {"eV_against_the_top_on_the_structures_mesh": -1.28, "parting_C1–O4_Å": 2.93, "bonded": "C to 2 Ir; O to 2 Ir"}}, "at_the_top": {"bonds_to_the_slab_Å": {"C1–Ir(s)": [1.97], "O4–Ir(s)": [2.18, 2.27]}, "own_bonds_Å": {"C1–H2": 1.1, "C1–H3": 1.1, "O4–H5": 0.98}, "bader_charge_e": -0.29, "bader_charges_e": {"C1": -0.03, "H2": 0.07, "H3": 0.07, "O4": -0.96, "H5": 0.57}, "work_function_eV": {"clean": 5.81, "with_it": 5.1}, "d_band_centre_of_the_bonded_atoms_when_clean_eV": -2.02, "largest_move_of_a_slab_atom_Å": 0.12, "wavenumbers_cm-1": "372i 143 199 228 366 586 638 694 802 845 1045 1328 2971 3063 3545", "structure_Å": "C1 0.00 0.00 1.94; H2 0.45 -0.84 2.49; H3 -0.37 0.81 2.59; O4 -1.71 -0.78 1.69; H5 -2.34 -0.71 2.43; Ir(s) 0.59 0.45 0.12; Ir(s) -2.14 -2.31 0.06; Ir(s) -2.19 0.56 0.03"}}, "run_times": ["a search for a fragment's poses with the learned potential PET-MAD (85 atoms): 222 s on 16 vCPUs (AMD EPYC).", "a search for a step's saddles with the learned potential PET-MAD (85 atoms): 1,214 s on 16 vCPUs (AMD EPYC).", "rev-vdW-DF2 search for a saddle and its ends in our DFT code, with the learned potential PET-MAD choosing the steps (85 atoms): 2,125 s on 16 vCPUs (Intel Xeon).", "rev-vdW-DF2 relaxation of a slab in our DFT code (80 atoms): 58 s on 16 vCPUs (Intel Xeon).", "rev-vdW-DF2 single point on a slab in our DFT code, with a search for lower electronic states, 3 runs (80 to 85 atoms): 42 to 714 s each on 16 vCPUs (AMD EPYC, Intel Xeon).", "r²SCAN+rVV10 single point on a slab in our DFT code, with a search for lower electronic states, 2 runs (80 to 85 atoms): 184 to 422 s each on 16 vCPUs (AMD EPYC, Intel Xeon).", "optB88-vdW single point on a slab in our DFT code, with a search for lower electronic states, 2 runs (80 to 85 atoms): 99 to 207 s each on 16 vCPUs (Intel Xeon).", "RPBE single point on a slab in our DFT code, with a search for lower electronic states, 2 runs (80 to 85 atoms): 84 to 132 s each on 16 vCPUs (Intel Xeon).", "searches for saddles and their ends with a learned potential, and not DFT (85 atoms): 16 s on one shared H100.", "rev-vdW-DF2 force constants of an adsorbate by finite differences in our DFT code (85 atoms): 802 s on 16 vCPUs (AMD EPYC)."]}